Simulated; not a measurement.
{"formula": "K4BaU3O12", "space_group": "Im-3m", "property": "Seebeck coefficient against doping and temperature", "of": {"carriers": "holes"}, "method": {"name": "Boltzmann equation at a constant relaxation time, on HSE06's bands with spin–orbit coupling, as our own script fitted them to its levels and r²SCAN's", "program": "The DFT code and BoltzTraP2 26.3.1", "known_error": "In our only tests with gaps over 1 eV in r²SCAN, on three oxides and TiCoSb, whose gaps reach 2.2 eV, it fell short of all 14 measured coefficients, typically by a third."}, "notes": ["BoltzTraP2 interpolated the bands from 34 k-points that symmetry leaves distinct, and misses further points near the edges by about 2 meV.", "Each mass is that of one parabolic band with as many holes and the same conductivity or Seebeck coefficient.", "While one sign of carrier conducts, the coefficient depends on how the relaxation time changes with energy, and not on its length. The second set of values has scattering in proportion to the density of states, which in doped crystals missed measurements by more, nearly always falling short, and sometimes had the wrong sign.", "The highest power factor is sought among the dopings of 10¹⁷ to 10²¹ per cm³ that give the coefficient the carriers' own sign, and leave the Fermi level within 0.5 eV of the gap.", "Doping only moves the Fermi level in the static crystal's bands, which is crude at 10²¹ per cm³. Phonon drag and polarons are left out, and whether the crystal can be so doped or so heated isn't calculated.", "The remaining notes are on the crystal's structure and ground state.", "A real form can lie above another if it is made at high pressure or temperature. DFT can also misrank two forms, as r²SCAN puts rutile above anatase, and hcp Co above bcc.", "Where empty 5f levels set the gap, that in r²SCAN can be far narrower than a hybrid functional's, and we haven't tested it against measurement.", "With spin–orbit coupling a gap in r²SCAN is usually too narrow, so it needn't be nearer the real one than the gap without."], "caution": "Some of these results are doubtful; see the notes after them.", "structure": {"cell": {"a": 8.825}, "sites": [["K", "8c", 0.25, 0.25, 0.25], ["Ba", "2a", 0, 0, 0], ["U", "6b", 0, 0.5, 0.5], ["O", "12d", 0.25, 0, 0.5], ["O", "12e", 0.2841, 0, 0]], "relaxed_in": "r²SCAN", "starting_structure": "a calculated one from the Materials Project"}, "values": {"seebeck_coefficient_microvolt_per_K": null}, "ground_state": {"method": "r²SCAN", "program": "dft", "energy_above_hull_meV_per_atom": 35, "magnetic_order": "none"}, "notes_on_the_results": {"notes": ["The fit to HSE06's levels misses by more than our check allows. So the figures are only a guide, and aren't counted as this crystal's values.", "The bands are r²SCAN's, corrected by a fit to HSE06's own levels at 37 k-points. Near the edges the fit misses a point that is left out of it by about 42 meV, on average.", "The bands have a gap of 3.23 eV, against a gap of 1.68 eV in r²SCAN with spin–orbit coupling. HSE06 places f bands only roughly, so these results would be unreliable if the narrow f bands of U lay near a band edge, which this calculation doesn't tell.", "Within 0.3 eV of their top, the valence bands have maxima at Γ (one valley, shared by 2 bands). Near the conduction band's bottom the fit misses one of HSE06's own levels by 104 meV.", "The remaining notes are on the crystal's structure and ground state.", "Another structure of this formula, one from the Materials Project in space group R-3m, lies 27 meV per atom below the crystal."]}, "run_times": {"this_property": ["r²SCAN+SOC single point with band energies, 5 runs (20 atoms, 3×3×3 k-mesh): from 5 s (bands at 4 k-points) to 18 s (bands at 8 k-points) on 16 vCPUs, summing to 76 s.", "Gaussian-process model of a hybrid's correction to the bands, 4 runs: 1 to 2 s each on 4 vCPUs (AMD EPYC), summing to 7 s.", "HSE06+SOC single point with band energies, 6 runs (20 atoms, 3×3×3 k-mesh, light settings): from 4.2 min (bands at 5 k-points) to 6.2 min (bands at 6 k-points) on 32 vCPUs (Intel Xeon), summing to 32 min.", "BoltzTraP2, band interpolation and Boltzmann transport (20 atoms, 19 bands, 34 irreducible k-points): 6 s on 4 vCPUs (AMD EPYC).", "BoltzTraP2, band interpolation and search for valleys (20 atoms, 19 bands, 34 irreducible k-points): 2 s on 4 vCPUs (AMD EPYC).", "Together these used 17 vCPU-hours."]}}